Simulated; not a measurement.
{"formula": "LaNiN3", "space_group": "C2/m", "property": "relaxed structure and formation energy", "method": {"name": "r²SCAN", "program": "dft", "known_error": "On compounds other than oxides and halides in our tests, it missed measured formation enthalpies by 0.06 eV per atom and volumes by 1.6% on average. Its competing phases and elements may have used any of our builds. Put on one zero, their energies agreed within 0.13 meV per atom in nine of ten, but about one magnetic run in fifty ended in another state."}, "notes": ["A learned potential took the relaxation's first steps, and DFT finished it. No distortion of lower symmetry was looked for, except any that an order of spins or orbitals brings, so the crystal may be unstable against one.", "The hull is built from a list of measured and predicted phases of these elements, in the same method. Most of those were relaxed by a learned potential and then loosely by DFT, which in a few left the potential's cell as it was.", "In our tests the cohesive energies of 22 transition metals missed by 0.4 eV per atom on average, and a compound carries its elements' errors in proportion.", "A label such as N1 counts that element's sites, in the structure's order.", "The formation energy is relative to double hcp La, ferromagnetic fcc Ni and N₂ molecules.", "Our list of phases has no other structure of this formula, so none was compared."], "caution": "Some of these results are doubtful; see the notes after them.", "values": {"formation_energy_eV_per_atom": -0.584, "energy_above_hull_meV_per_atom": 48, "cohesive_energy_eV_per_atom": 5.17, "band_gap_eV": 0.41, "gap_is_direct": false, "least_direct_gap_eV": 0.64, "density_g_per_cm3": 4.98, "volume_Å3_per_atom": 15.97, "magnetic_order": "none", "dimensions_of_bonding": 3, "is_polar": false, "nearest_neighbours_Å": {"N–N": 1.15, "Ni–N": 1.67, "La–N": 2.41}, "neighbours": {"La": "5 N (2 at 2.41, 1 at 2.42 and 2 at 2.85 Å), 3 Ni (1 at 2.98 and 2 at 3.09 Å) and 4 La (2 at 3.63 and 2 at 3.96 Å) [1 more N at 3.30 Å]", "Ni": "3 N (1 at 1.67, 1 at 1.89 and 1 at 2.06 Å), 1 Ni at 2.67 Å and 3 La (1 at 2.98 and 2 at 3.09 Å) [distorted NiN₃ trigonal plane]", "N1": "1 N at 1.15 Å and 2 La at 2.85 Å", "N2": "2 Ni at 1.89 and 2.06 Å (85° apart) and 3 La (2 at 2.41 and 1 at 2.42 Å)", "N3": "1 N at 1.15 Å and 1 Ni at 1.67 Å (N–N–Ni 179°)"}, "lowest_mixture_of_other_formulas": [{"formula": "La2NiN2", "space_group": "I4/mmm", "share_of_atoms": 0.5, "formation_energy_eV_per_atom": -1.252, "structure_is_from": "Alexandria"}, {"formula": "N2", "space_group": "Pa-3", "share_of_atoms": 0.4, "formation_energy_eV_per_atom": -0.016, "structure_is_from": "the Materials Project"}, {"formula": "Ni", "share_of_atoms": 0.1}], "energy_above_that_mixture_meV_per_atom": 48}, "structure": {"cell": {"a": 10.706, "b": 3.96, "c": 7.822, "beta": 105.59}, "sites": [["La", "4i", 0.1584, 0, 0.3139], ["Ni", "4i", 0.4392, 0, 0.3266], ["N", "4i", 0.3515, 0, 0.952], ["N", "4i", 0.3702, 0, 0.5256], ["N", "4i", 0.3879, 0, 0.105]], "relaxed_in": "r²SCAN", "before_relaxation": {"source": "a calculated one, made by putting other elements into a structure from the Materials Project or the Crystallography Open Database and relaxing it with the learned potential PET-OMat", "space_group": "C2/m", "cell": {"a": 10.751, "b": 4.01, "c": 7.75, "beta": 104.99}, "sites": [["La", "4i", 0.1649, 0, 0.3144], ["Ni", "4i", 0.45, 0, 0.3287], ["N", "4i", 0.3521, 0, 0.9483], ["N", "4i", 0.3682, 0, 0.5247], ["N", "4i", 0.388, 0, 0.1044]]}}, "notes_on_the_results": {"notes": ["With a gap as narrow as this crystal's, r²SCAN can put the wrong valley lowest, as it does in Ge.", "Through its 5 N, La shares edges with 4 La, and corners with 6 Ni. Through its 3 N, Ni shares an edge with 1 Ni, and corners with 6 La.", "No lower state came from starting with parallel spins.", "The band gap is indirect, from the zone-boundary point k = (0, 0, 0.5) to the zone-boundary point k = (0.5, 0.5, 0). The least direct gap lies at a point near k = (0.08, 0.48, −0.01). Here k is in the reciprocal axes of the conventional cell.", "In r²SCAN, a gap as narrow as this crystal's is often half the real one, or less."]}, "run_times": {"relaxation_and_ground_state": ["The learned potential PET-OMat, first guess at the structure, which DFT may not use (10 atoms): 9 s on 4 vCPUs (AMD EPYC).", "r²SCAN single point, 5 runs (10 atoms): from 9 s (60 k-points, spin-polarised) to 18 s (100 k-points, light settings) on 4 vCPUs, summing to 59 s.", "r²SCAN relaxation (10 atoms, 120 k-points, 8 steps): 18 s on 4 vCPUs (Intel Xeon 6975P-C).", "r²SCAN single point with band energies, 2 runs (10 atoms, 162 k-points): 21 s (bands at 62 k-points) and 48 s (bands at 230 k-points) on 4 vCPUs (Intel Xeon Platinum 8488C).", "r²SCAN single point with band energies (10 atoms, 162 k-points, bands at 15 k-points): 6 s on 16 vCPUs (AMD EPYC).", "Together these used 12 vCPU-minutes."]}}